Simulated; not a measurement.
{"formula": "Sb2Se3", "space_group": "C2/m", "property": "point defect", "of": {"defect": "N on Se's site", "site": ["Se", "4i", 0.1245, 0, 0.9616]}, "method": {"name": "HSE06 supercell at one k-point, with the atoms held where r²SCAN+rVV10 left them after a search in PBEsol, and corrected for its size", "program": "VASP 6.6.1, with our DFT code for the band gap and the permittivities, and pydefect 0.10.1 for the correction", "known_error": "Only two deep acceptors' levels were checked, which were 0.06 and 0.13 eV deeper than measured."}, "notes": ["Only the nearest neighbours are listed, so longer bonds may be left out.", "A shallow level's depth isn't the hybrid's own, since the model takes its mass and permittivity from the study in r²SCAN.", "The remaining notes are on the crystal's structure and ground state.", "Without spin–orbit coupling, a narrow gap in r²SCAN+rVV10 of a compound of Sb, Te, Hg or Tl can be too wide as well as too narrow."], "caution": "The crystal's structure or ground state is in some doubt; see the notes after the results.", "values": {"host_band_gap_eV": 0.83, "stable_charges": [0, -1], "transition_levels": [{"charges": "0/-1", "above_valence_band_eV": 0.0, "below_conduction_band_eV": 0.83, "kind": "shallow acceptor"}]}, "structure": {"cell": {"a": 14.096, "b": 4, "c": 9.913, "beta": 96.68}, "sites": [["Sb", "4i", 0.1142, 0, 0.4524], ["Sb", "4i", 0.3044, 0, 0.8632], ["Se", "4i", 0.1245, 0, 0.9616], ["Se", "4i", 0.2761, 0, 0.3452], ["Se", "4i", 0.4689, 0, 0.7088]], "relaxed_in": "r²SCAN+rVV10", "starting_structure": "a guess, made by putting other elements into another crystal's structure, and relaxing or resizing it with learned potentials"}, "ground_state": {"method": "r²SCAN+rVV10", "program": "our DFT code", "energy_above_hull_meV_per_atom": 16, "magnetic_order": "none"}, "notes_on_the_results": {"notes": ["Charges from +1 to −1 were calculated, in a supercell of 50 atoms whose images lie 9.9 Å apart. There, at one mean-value k-point, away from Γ, VASP relaxed twelve defect structures with PBEsol, and then, with r²SCAN+rVV10, the best at each charge that the defect held. A relaxation stops, often at its first step in the second functional, once it is predicted to gain under 4 meV more in the first or 8 meV in the second, and that gain is counted. One that runs out of steps may have up to 50 meV left. The size correction (after Kumagai and Oba) uses a static permittivity of 19 to 121 by axis. Of three sites it is on the one that is lowest at a charge of −1, by 0.06 and 0.30 eV in PBEsol. Its other charges were started only there, and on another site its levels may differ.", "VASP then ran HSE06 on three of the defect's structures and on the perfect cell, with the atoms held. Those are the states that were stable in r²SCAN or might become so, and the hybrid hasn't tested any other charge. The valence-band top is the perfect cell's highest level, moved by r²SCAN's step from its k-point to the true top, and the gap of 0.8 eV is HSE06's by our DFT code. These values leave out spin–orbit coupling, which narrows the ground state's gap by 0.07 eV.", "As the Fermi level rises through the gap, the defect's charge goes from 0 to −1. (0/−1) is shallow: no deeper state of its hole was found, and a hydrogen-like model with a calculated band mass of 0.4 free-electron masses binds it by under 0.01 eV. No positive state was found to be stable in the gap (though the crossing (+1/−1) lies only 0.02 eV inside the valence band).", "Counting from the valence-band top, the study from r²SCAN+rVV10's energies, in the same gap, has (0/−1) shallow, under 0.01 eV from the valence-band top by a hydrogen-like model.", "At a charge of −1, it has 3 Sb at 2.11 Å, where Se had 3 Sb at 2.76 to 2.82 Å, and lies 0.9 Å off the site.", "The remaining notes are on the crystal's structure and ground state.", "The crystal lies 16 meV per atom above another structure of this formula, a measured one (COD 1537807) in space group Pnma, whose strongest bonds, judged by their lengths, form chains."]}, "run_times": {"this_property": ["Our DFT code, r²SCAN single point, 2 runs (10 atoms): 9 s (40 k-points) and 14 s (144 k-points) on 4 vCPUs (AMD EPYC).", "Our DFT code, r²SCAN single point with band energies (10 atoms, 96 k-points, bands at 141 k-points): 16 s on 16 vCPUs (AMD EPYC).", "Our DFT code, r²SCAN single point with band energies, 4 runs (10 atoms): from 12 s (96 k-points, bands at 10 k-points) to 18 s (96 k-points, bands at 39 k-points) on 4 vCPUs (AMD EPYC), summing to 61 s.", "Our DFT code, HSE06 single point with band energies (10 atoms, 60 k-points, bands at 7 k-points): 3.3 min on 16 vCPUs (AMD EPYC).", "Our DFT code, r²SCAN DFPT Γ-point phonons, permittivity and Born charges with their ground state (10 atoms, 144 k-points, further k-points of its own for the field's response): 2.8 min on 16 vCPUs (AMD EPYC).", "pydefect, finite-size charge corrections, 14 runs: 2 to 4 s each on 4 vCPUs, summing to 33 s.", "Its runs, timed or not, include those on the perfect crystal, and the semilocal search for the defect's structures."]}}